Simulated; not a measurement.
{"formula": "NiHf2S4", "space_group": "Cm", "property": "spin–orbit splittings at the band edges", "method": {"name": "r²SCAN with spin–orbit coupling", "program": "dft", "known_error": "In our tests on 11 semiconductors with no atom heavier than tellurium, r²SCAN's split-off energies were typically 5% under the measured ones (in Carrier and Wei, arXiv:cond-mat/0403409), while its gaps are usually too narrow, and its spin splittings have had only one test against measurement (Sakano et al., arXiv:1205.3005)."}, "notes": ["The bands, and so the gap, were made self-consistent with spin–orbit coupling, with no atom moved.", "Coordinates of k are in the reciprocal axes of the conventional cell."], "caution": "Some of these results are doubtful; see the notes after them.", "structure": {"cell": {"a": 13.202, "b": 3.657, "c": 6.251, "beta": 118.33}, "sites": [["Ni", "2a", 0, 0, 0], ["Hf", "2a", 0.1776, 0, 0.5025], ["Hf", "2a", 0.6718, 0, 0.0093], ["S", "2a", 0.0508, 0, 0.7089], ["S", "2a", 0.3012, 0, 0.2972], ["S", "2a", 0.5464, 0, 0.2173], ["S", "2a", 0.8017, 0, 0.798]], "relaxed_in": "r²SCAN", "starting_structure": "a guess, made by putting other elements into another crystal's structure, and relaxing or resizing it with learned potentials"}, "values": {"r²SCAN_gap_without_the_coupling_eV": 0.29, "r²SCAN_gap_with_the_coupling_eV": 0.28, "valence_top_at": "Γ", "conduction_bottom_at": "near k = (0.4, 0.46, −0.53)", "valence_spin_splitting_meV": 0, "valence_spin_splitting_coefficient_α_eV_Å": 0.05, "conduction_spin_splitting_meV": 12, "conduction_spin_splitting_coefficient_α_eV_Å": 0.09}, "ground_state": {"method": "r²SCAN", "program": "dft", "energy_above_hull_meV_per_atom": 13, "magnetic_order": "none"}, "notes_on_the_results": {"notes": ["r²SCAN's gap with the coupling, 0.28 eV, is well under HSE06's with spin–orbit coupling, 0.87, which can make the spin splittings many times too large.", "Without the coupling, neither edge is a threefold level that lies clear of the other bands, so no split-off energy is given.", "Spins at the valence edge: the band's two branches lie within 1 meV of each other. Near Γ they part by 2αk, with a linear coefficient α of 0.05 eV Å along [1 0 0], under 0.05 along [0 1 0], and next to nothing at right angles to both. The spins mix Rashba's pattern with Dresselhaus's. Their component along any one axis makes up at most 64% of their squared length, with each direction of k weighted by its splitting squared. Rashba's pattern makes up 24% of the spins' squared length, with the same weights.", "Spins at the conduction edge: the band's two branches lie 12 meV apart. The edge lies 0.102 Å⁻¹ from the zone-boundary point k = (0.5, 0.5, −0.5), where time reversal makes them meet, and 3.9 meV lower than the band there. Near that point they part by 2αk, with a linear coefficient α of 0.09 eV Å roughly along [1 −2 2], 0.06 roughly along [1 3 1], and next to nothing at right angles to both. The spins mix Rashba's pattern with a radial one. Their component along any one axis makes up at most 67% of their squared length, with each direction of k weighted by its splitting squared. The points that are equivalent to it, or nearly, have other axes, and over them all the share is 44%. Rashba's pattern makes up 35% of the spins' squared length, with the same weights.", "The remaining notes are on the crystal's structure and ground state.", "In r²SCAN, a gap as narrow as this crystal's is often half the real one, or less."]}, "run_times": {"this_property": ["r²SCAN+SOC single point with band energies (7 atoms, 120 k-points, with a search for the band edges over many further k-points): 28 s on 16 vCPUs (AMD EPYC)."]}}